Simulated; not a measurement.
{"material": "amorphous SiO₂/largely crystalline HfO₂ with an oxide layer of 75% Al and 25% Sr", "family": "dipole layers between amorphous silica and largely crystalline hafnia", "design": {"dopant": "Al", "codopant": "Sr", "share": 25}, "added_cations_1e14_per_cm2": {"Al": 5.44, "Sr": 1.81}, "method": "Learned potentials made this structure. NEP89 quenched the two films, and PET-MAD relaxed them, and then, with every mass set to 25 u, melted the middle of the stack at 5000 K, held it at 3200 K for 4.5 ps, cooled it to 1400 K in 9 ps and then to 100 K, and relaxed it. r²SCAN at 500 eV (PAW, Γ point, dipole correction) then relaxed it for up to 12 steps, towards 0.12 eV/Å. Atoms tagged 0 stayed where the potentials put them, and those tagged 2 moved as one body. The undoped stacks' and crystalline oxides' values were calculated beforehand in the DFT code, with the same PAW files. A threshold shift is the vacuum step of a blank, which is the same stack with a layer of HfO₂, less this stack's.", "check_against_measurements": "This method missed its check: for six elements, differences between mean shifts were 0.32 V off, where 0.25 was allowed and predicting no change gives 0.44. That supports a large change's direction, and not its size. The other quantities are unchecked. Measured with Al alone, in other stacks: +40 mV for each 10¹⁴/cm² (Suarez-Segovia et al., IEEE Electron Device Letters), and +0.12 V for 0.56 nm of its oxide (Zheng et al., IEEE Transactions on Electron Devices, 2022). Measured with Sr alone, in other stacks: the most negative of five caps of unknown dose (Kirsch et al., Applied Physics Letters, 2008), whose shifts were 0.25 to 0.6 V in size (Sivasubramani et al., VLSI Symposium 2007).", "limits": "There is no silicon channel, gate metal or fixed charge, and the layer was put at the interface by hand. The potentials have no explicit long-range electrostatics. PET-MAD's energies favour large dipoles more than r²SCAN's do, so it probably exaggerates differences between layers. The slab's free faces can set its gap. The melt's height is fixed by an assumed volume for each oxide, which the added thickness mostly repeats.", "note": "This is one small glass. Its step scatters from glass to glass by 0.6 to 1.2 V, depending on the layer, so only the mean of many is a prediction. A state's shares are as the DFT code divides it among the atoms, and another division would give other shares.", "zero_of_the_shifts": "The blank only adds HfO₂ to HfO₂, which should shift nothing, yet its vacuum step lies 0.26 ± 0.05 V from that of the stack with no layer, for an unknown cause. So the zero of these shifts is unsure by about that much, and those from the blank were mostly more negative than the measured ones. This layer's mean shift is negative from the blank and positive from the stack with no layer, so the calculation doesn't show which way it moves a threshold.", "threshold_shift_of_all_cells_V": {"mean": -0.218, "standard_error": 0.081, "cells": 128, "mean_from_the_stack_with_no_layer": 0.046}, "r2SCAN": {"vacuum_step_hafnia_less_silica_eV": -0.978, "slab_gap_eV": 3.764, "highest_filled_state_shares": {"O": 0.95, "Si": 0.03, "Hf": 0.01, "Al": 0.0, "Sr": 0.01}, "lowest_empty_state_shares": {"O": 0.44, "Si": 0.01, "Hf": 0.53, "Al": 0.02, "Sr": 0.0}, "threshold_shift_V": -1.407, "largest_force_left_eV_per_angstrom": 0.11, "dopants": {"Al": {"effective_coordination_number": 3.91, "oxygen_bond_angstrom": 1.773, "share_of_its_oxygens_on_Si": 0.65, "share_of_its_oxygens_on_Hf": 0.3}, "Sr": {"effective_coordination_number": 3.6, "oxygen_bond_angstrom": 2.47, "share_of_its_oxygens_on_Si": 0.62, "share_of_its_oxygens_on_Hf": 0.38}}, "Si_O_Si_bridges": 40, "oxygens_on_one_Si": 16, "O_O_bonds": 0}, "structure_from_the_learned_potentials": {"cell_angstrom": [10.5, 10.5, 29.0], "elements": "O Si Si Si O O O Si O O O Si Si O Si O Si Si Si O Si O O Si O O O Si Si O O O O O Si O O Si O O Si O O O O Si O O Si O O O O Si O Si O O O Si Si O O Si O O O O O O O O Hf O O Hf O O O O Hf O O Hf Hf O Hf O O O Hf O Hf O O O O O Hf O Hf O O O Hf O O Hf O O Hf Hf O O Hf O O O O Hf Hf O O O O Hf O Hf O O Hf O O O Hf O O O Hf O Hf O O Hf O Al O O O O Al Al Sr O O O Al Al O O O Al Sr", "tags": "1110001111100100011011100101100111000101100000110010101100000111001000012121221112122112221111122121211122121111212222112211112222121122222211211111111111111111111", "positions_angstrom": [[1.904, 4.11, 11.804], [3.322, 3.365, 11.716], [6.338, 7.469, 9.469], [1.159, 3.825, 6.242], [6.919, 7.622, 6.257], [6.469, 1.469, 6.479], [10.024, 4.068, 10.105], [9.32, 2.679, 10.753], [2.889, 1.742, 11.948], [7.661, 10.385, 11.281], [1.349, 9.214, 16.059], [8.874, 3.632, 6.567], [10.361, 4.846, 8.742], [6.806, 3.33, 14.172], [3.841, 4.795, 6.045], [1.033, 4.197, 7.828], [7.846, 0.888, 7.156], [7.165, 0.976, 10.218], [4.615, 9.987, 10.193], [4.77, 3.497, 5.646], [6.773, 7.225, 12.489], [1.259, 10.212, 11.011], [4.446, 5.326, 19.409], [8.081, 8.376, 7.141], [1.217, 0.791, 8.478], [6.791, 6.754, 10.872], [1.856, 8.238, 7.659], [4.912, 8.817, 14.546], [0.421, 0.095, 9.676], [8.982, 2.022, 6.86], [10.392, 9.069, 9.111], [6.396, 5.958, 13.33], [5.432, 8.619, 10.097], [9.661, 2.887, 12.269], [2.26, 1.358, 7.376], [3.602, 4.779, 7.644], [3.718, 9.927, 8.869], [2.455, 0.183, 12.068], [2.317, 4.683, 5.453], [7.712, 2.49, 10.533], [7.238, 1.934, 14.815], [7.567, 8.204, 8.7], [1.594, 2.268, 6.227], [10.159, 4.002, 5.615], [4.715, 6.122, 5.724], [6.066, 3.047, 6.53], [1.89, 10.084, 13.482], [5.534, 0.826, 10.168], [0.318, 7.854, 8.135], [0.245, 6.421, 8.908], [3.845, 7.597, 14.54], [8.157, 9.908, 6.6], [4.401, 10.294, 14.427], [4.162, 3.597, 8.587], [0.881, 2.603, 14.106], [0.813, 9.413, 14.557], [7.372, 3.883, 6.005], [3.384, 2.216, 8.188], [7.768, 0.681, 8.742], [3.17, 9.232, 7.492], [5.41, 7.195, 6.734], [3.971, 3.705, 10.202], [4.337, 3.842, 12.876], [10.434, 1.668, 14.998], [5.585, 6.609, 8.249], [2.811, 0.039, 6.599], [3.743, 9.86, 11.536], [9.612, 7.793, 7.014], [8.996, 4.578, 7.89], [4.389, 8.449, 6.802], [5.712, 3.369, 8.101], [1.9, 5.803, 15.792], [4.295, 0.037, 23.118], [9.654, 5.494, 19.114], [5.767, 0.038, 21.733], [3.434, 10.484, 19.471], [3.002, 8.795, 23.49], [8.287, 7.036, 21.539], [7.206, 10.412, 17.984], [7.166, 8.769, 19.908], [0.642, 1.799, 18.347], [8.29, 3.537, 21.54], [9.593, 8.478, 19.074], [4.295, 3.538, 23.121], [6.879, 5.29, 22.025], [4.429, 8.634, 19.32], [0.788, 5.182, 17.855], [5.762, 7.039, 21.731], [0.196, 1.787, 23.541], [0.195, 8.789, 23.544], [5.91, 1.661, 18.085], [9.902, 3.412, 17.781], [8.5, 3.612, 19.41], [7.143, 1.976, 19.697], [1.906, 5.252, 19.824], [3.041, 0.039, 21.533], [5.443, 8.786, 23.546], [1.92, 8.849, 19.852], [9.547, 3.537, 23.122], [5.856, 8.627, 15.879], [1.628, 5.292, 22.019], [1.929, 1.868, 19.949], [0.326, 7.907, 14.129], [1.993, 3.533, 17.927], [1.632, 1.79, 22.018], [0.511, 7.041, 21.728], [6.868, 6.952, 17.94], [6.882, 1.788, 22.026], [7.448, 4.051, 17.482], [9.617, 1.834, 19.737], [5.904, 8.834, 17.841], [8.244, 6.971, 19.447], [5.767, 3.539, 21.734], [7.183, 5.183, 19.926], [1.631, 8.79, 22.017], [0.516, 0.04, 21.728], [0.193, 5.289, 23.544], [5.44, 5.289, 23.547], [1.487, 7.08, 18.056], [3.369, 3.507, 19.439], [9.545, 7.038, 23.121], [8.293, 0.032, 21.541], [4.458, 1.729, 19.687], [8.901, 2.411, 15.344], [4.129, 6.781, 17.401], [8.586, 10.416, 19.403], [3.039, 3.54, 21.537], [9.55, 0.036, 23.12], [8.253, 5.29, 23.495], [8.256, 1.79, 23.496], [0.838, 9.049, 18.032], [2.999, 5.294, 23.49], [4.668, 0.096, 17.726], [9.872, 5.393, 16.12], [6.88, 8.788, 22.024], [3.035, 7.048, 21.535], [0.514, 3.54, 21.729], [3.003, 1.791, 23.49], [4.292, 7.04, 23.119], [5.443, 1.788, 23.547], [3.145, 6.973, 19.332], [0.81, 1.641, 16.326], [8.253, 8.788, 23.497], [5.606, 5.244, 17.663], [10.014, 0.104, 17.988], [8.874, 3.945, 16.417], [2.081, 0.209, 18.055], [4.782, 3.373, 17.83], [9.934, 1.29, 10.126], [4.925, 5.12, 15.594], [0.444, 6.184, 14.854], [3.585, 6.364, 15.727], [3.23, 1.182, 15.778], [0.087, 5.396, 13.352], [5.919, 8.594, 13.103], [7.421, 0.599, 13.958], [5.561, 4.531, 13.945], [7.407, 9.766, 12.868], [8.18, 8.08, 12.676], [6.357, 1.73, 16.137], [10.159, 0.113, 14.524], [0.547, 3.777, 12.852], [10.258, 7.21, 11.826]]}, "structure_after_r2SCAN": {"cell_angstrom": [10.5, 10.5, 29.0], "elements": "O Si Si Si O O O Si O O O Si Si O Si O Si Si Si O Si O O Si O O O Si Si O O O O O Si O O Si O O Si O O O O Si O O Si O O O O Si O Si O O O Si Si O O Si O O O O O O O O Hf O O Hf O O O O Hf O O Hf Hf O Hf O O O Hf O Hf O O O O O Hf O Hf O O O Hf O O Hf O O Hf Hf O O Hf O O O O Hf Hf O O O O Hf O Hf O O Hf O O O Hf O O O Hf O Hf O O Hf O Al O O O O Al Al Sr O O O Al Al O O O Al Sr", "tags": "1110001111100100011011100101100111000101100000110010101100000111001000012121221112122112221111122121211122121111212222112211112222121122222211211111111111111111111", "positions_angstrom": [[2.031, 4.056, 11.693], [3.459, 3.332, 11.668], [6.367, 7.433, 9.448], [1.159, 3.825, 6.242], [6.919, 7.622, 6.257], [6.469, 1.469, 6.479], [10.034, 4.069, 10.104], [9.327, 2.677, 10.763], [3.068, 1.704, 11.835], [7.756, 10.312, 11.188], [1.641, 9.081, 15.914], [8.874, 3.632, 6.567], [10.361, 4.846, 8.742], [7.085, 3.194, 13.878], [3.841, 4.795, 6.045], [1.033, 4.197, 7.828], [7.846, 0.888, 7.156], [7.196, 0.947, 10.221], [4.661, 9.933, 10.165], [4.77, 3.497, 5.646], [7.033, 7.13, 12.38], [1.304, 10.229, 11.0], [4.923, 5.286, 19.218], [8.081, 8.376, 7.141], [1.217, 0.791, 8.478], [6.902, 6.683, 10.781], [1.856, 8.238, 7.659], [5.2, 8.737, 14.4], [0.429, 0.099, 9.681], [8.982, 2.022, 6.86], [10.392, 9.069, 9.111], [6.703, 5.845, 13.207], [5.439, 8.551, 10.079], [9.708, 2.906, 12.265], [2.26, 1.358, 7.376], [3.602, 4.779, 7.644], [3.718, 9.927, 8.869], [2.564, 0.178, 11.995], [2.317, 4.683, 5.453], [7.723, 2.464, 10.562], [7.574, 1.867, 14.608], [7.567, 8.204, 8.7], [1.594, 2.268, 6.227], [10.159, 4.002, 5.615], [4.715, 6.122, 5.724], [6.066, 3.047, 6.53], [2.128, 10.106, 13.445], [5.571, 0.773, 10.182], [0.318, 7.854, 8.135], [0.245, 6.421, 8.908], [4.137, 7.518, 14.376], [8.157, 9.908, 6.6], [4.7, 10.213, 14.27], [4.162, 3.597, 8.587], [1.121, 2.493, 13.866], [1.069, 9.351, 14.454], [7.372, 3.883, 6.005], [3.384, 2.216, 8.188], [7.768, 0.681, 8.742], [3.17, 9.232, 7.492], [5.41, 7.195, 6.734], [4.088, 3.728, 10.183], [4.49, 3.783, 12.826], [10.736, 1.572, 14.829], [5.585, 6.609, 8.249], [2.811, 0.039, 6.599], [3.779, 9.759, 11.487], [9.612, 7.793, 7.014], [8.996, 4.578, 7.89], [4.389, 8.449, 6.802], [5.712, 3.369, 8.101], [2.237, 5.711, 15.594], [4.801, -0.012, 22.885], [10.1, 5.445, 18.879], [6.274, -0.011, 21.5], [3.891, 10.443, 19.23], [3.509, 8.746, 23.258], [8.794, 6.987, 21.306], [7.675, 10.393, 17.728], [7.621, 8.735, 19.66], [1.103, 1.746, 18.126], [8.797, 3.488, 21.307], [10.033, 8.432, 18.883], [4.801, 3.489, 22.888], [7.385, 5.241, 21.792], [4.887, 8.574, 19.063], [1.247, 5.122, 17.624], [6.268, 6.99, 21.498], [0.702, 1.738, 23.308], [0.702, 8.74, 23.311], [6.362, 1.628, 17.888], [10.352, 3.355, 17.548], [8.976, 3.568, 19.195], [7.637, 1.9, 19.481], [2.378, 5.176, 19.582], [3.548, -0.01, 21.3], [5.949, 8.737, 23.314], [2.409, 8.805, 19.64], [10.053, 3.488, 22.889], [6.195, 8.544, 15.686], [2.135, 5.243, 21.786], [2.423, 1.806, 19.711], [0.627, 7.851, 13.968], [2.452, 3.465, 17.682], [2.138, 1.74, 21.785], [1.017, 6.992, 21.496], [7.295, 6.906, 17.714], [7.388, 1.739, 21.794], [7.87, 3.979, 17.289], [10.111, 1.812, 19.531], [6.37, 8.817, 17.638], [8.695, 6.919, 19.214], [6.273, 3.49, 21.501], [7.657, 5.137, 19.702], [2.138, 8.741, 21.784], [1.022, -0.01, 21.495], [0.7, 5.24, 23.311], [5.947, 5.24, 23.314], [1.908, 7.022, 17.874], [3.83, 3.456, 19.21], [10.051, 6.989, 22.888], [8.799, -0.017, 21.308], [4.941, 1.678, 19.472], [9.223, 2.356, 15.173], [4.492, 6.658, 17.19], [9.028, 10.402, 19.178], [3.546, 3.491, 21.304], [10.056, -0.014, 22.887], [8.76, 5.241, 23.262], [8.762, 1.741, 23.263], [1.266, 8.984, 17.879], [3.506, 5.245, 23.257], [5.13, 0.06, 17.518], [10.222, 5.373, 15.956], [7.387, 8.739, 21.791], [3.542, 6.998, 21.302], [1.021, 3.491, 21.496], [3.51, 1.742, 23.257], [4.798, 6.991, 22.886], [5.95, 1.739, 23.314], [3.596, 6.919, 19.108], [1.196, 1.556, 16.096], [8.76, 8.738, 23.264], [6.029, 5.204, 17.467], [10.469, 0.058, 17.812], [9.285, 3.896, 16.236], [2.534, 0.15, 17.809], [5.223, 3.333, 17.634], [9.955, 1.298, 10.134], [5.273, 5.02, 15.404], [0.761, 6.152, 14.698], [3.936, 6.254, 15.537], [3.662, 1.236, 15.579], [0.303, 5.364, 13.232], [6.186, 8.493, 12.975], [7.769, 0.488, 13.833], [5.85, 4.416, 13.773], [7.654, 9.656, 12.762], [8.446, 7.985, 12.513], [6.674, 1.708, 15.918], [10.388, 0.012, 14.431], [0.675, 3.734, 12.732], [10.559, 7.166, 11.701]]}, "run_times": ["melt and quench of 2 cells with the learned potential PET-MAD, 64 runs (163 atoms): 3,071 to 5,896 s each on 4 vCPUs (AMD EPYC, Intel Xeon).", "r²SCAN relaxation, 128 runs (163 atoms): 116 to 960 s each on 16 vCPUs (AMD EPYC, Intel Xeon).", "HSE06 single point, 4 runs (163 atoms): 497 to 855 s each on 16 vCPUs (AMD EPYC, Intel Xeon)."]}